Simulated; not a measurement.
{"material": "amorphous Nb₂O₅", "defect": "Pb in place of Nb", "method": "These results are calculated by density functional theory, in the hybrid HSE06 unless a key names another functional. The film is modelled by 6 periodic cells, with no surface, which were chosen from 8 for a low energy and a wide gap. First the learned potential PET-MAD-S 1.6 quenched them from the melt at about 60 K/ps, with springs to keep hot anions from pairing. r²SCAN then aged each by keeping whichever of over 100 local disturbances lowered it, and r²SCAN+rVV10 relaxed it to zero stress. Plain r²SCAN then relaxed its atoms once more. Each site is a random Nb atom of a cell. The film only relaxes about the defect, and isn't melted or annealed with it, so an impurity that was there during growth may be bonded otherwise. Our plane-wave PAW DFT code relaxed each charge at fixed volume and spin, first in r²SCAN (500 eV) from distorted starts and from the neighbouring charges' structures, and then in HSE06 (450 eV) from the best of those, at Γ. Spin–orbit coupling and zero-point motion are left out. Charged cells have Kumagai and Oba's correction, and vertical levels that of Gake et al., both in our own code, with the film's dielectric constants from perturbation theory in r²SCAN, at Γ in one to three of its cells.", "known_error": "In our tests, mostly on vacancies, H and main-group guests in oxides and nitrides, a site's thermodynamic level in HSE06 moved by 0.05 eV in VASP at the same structures (root mean square), by 0.2 in a cell four times as large, and by 0.2 with 60% more starts, which moved a mean of six sites by 0.1. Most hardly moved, and a few by 1 eV or more. Those starts moved HSE06's vertical levels by 0.4 eV, and formation energies in both HSE06 and r²SCAN by 0.2, apart from two sites in Si₃N₄. Where we compared them, HSE06's gaps of such cells lay from about 1.5 eV under measured ones (SiO₂ and AlN) to about 1 over (Nb₂O₅), so whether a level near an edge is in a real film's gap isn't settled.", "check_against_measurements": "In HSE06, eleven vertical levels in amorphous oxides were 0.9 eV from measured absorption, photoemission and detrapping energies (root mean square), which misses our bar of 0.6, though an absorption also has the attraction that these leave out. The error in a change was 1.2 eV, against 2.1 for predicting none. HSE06's thermodynamic levels in two silicate glasses failed against redox potentials in melts: under 80% of pairs were in order, and changes were worse than predicting none. A melt compensates each charge and these cells don't, and the errors follow the defect's charge, by about 1 eV for each unit.", "warnings": ["Some of these results are doubtful; see the notes after them."], "definitions": "A level is the Fermi level at which two relaxed charges are equal in energy, whatever barrier lies between them. A vertical level keeps the atoms of its first charge, and has no attraction between electron and hole. Each method's edges are its own highest filled and lowest empty levels of the same cell with nothing added. They can be tail states, and they and the film's own traps can lie on the miscoordinated atoms that a fast quench leaves. U is the level at which a charge gains an electron less that at which it loses one. It is given only at sites where every carrier is on or beside the defect, and the spin on the Pb changes in both steps with no bond between anions made or broken, so its mean needn't be the difference of the mean levels. A carrier counts as spread if under about half of it lies in a sphere of 15 atoms' volume. So small a cell can't hold a shallow, hydrogen-like state. A state with no unpaired electron is spin-restricted. Each method has its own state of each charge, which is the lowest that it found, except that one with a spread carrier has to be 0.7 eV lower to count, and one with a carrier trapped elsewhere 0.5 eV. Charges that weren't tried can be lower, as the film itself can trap further carriers. A bond is any contact within 0.45 Å of the covalent radii's sum that no third atom bridges at over 80°. Formation energies have the Fermi level at the method's own valence edge, and exchange atoms with fcc Pb and bcc Nb. They leave out what the glass itself gained, where undoing the defect shows a gain. If the Pb held all the change, its formal valence would be the charge plus 5. An atom's spin or share is that in its Voronoi cell.", "charges_tried": ["0", "−1", "−2", "−3"], "site": "3 of 6", "place_angstrom": [11.64, 7.61, 2.38], "bonds_of_the_Nb_that_was_there_in_r2scan": "O at 1.79, O at 1.93, O at 1.97, O at 2.00, O at 2.07, O at 2.35 Å", "the_host_cells_atoms_by_number_of_bonds_in_r2scan": {"Nb": {"5": 15, "6": 15}, "O": {"1": 1, "2": 58, "3": 16}}, "structure_before_relaxing_made_from_the_r2scan_host": {"lattice_angstrom": [[11.75, 0.633, -0.668], [0.645, 11.845, -0.125], [-0.666, -0.126, 11.288]], "positions_angstrom": {"Nb1": [1.03, 0.92, 2.02], "Nb2": [6.25, 6.37, 5.54], "Nb3": [9.47, 6.59, 7.51], "Nb4": [0.09, 5.66, 10.86], "Nb5": [8.67, 11.7, 2.58], "Nb6": [3.38, 1.25, 7.48], "Nb7": [7.67, 9.99, 5.07], "Nb8": [6.0, 10.78, 8.37], "Nb9": [1.45, 8.86, 9.73], "Nb10": [4.15, 7.57, 7.63], "Nb11": [0.58, 3.43, 3.97], "Nb12": [4.41, 10.89, 3.3], "Nb13": [10.33, 3.9, 0.17], "Nb14": [7.87, 1.0, 9.8], "Nb15": [3.02, 8.23, 1.45], "Nb16": [5.35, 5.57, 0.38], "Nb17": [8.55, 8.78, 1.17], "Nb18": [7.04, 7.08, 9.2], "Nb19": [11.42, 10.81, 0.43], "Nb20": [7.35, 1.25, 6.17], "Nb21": [3.65, 2.7, 1.83], "Nb22": [4.13, 3.24, 5.2], "Nb23": [2.99, 4.23, 8.83], "Nb24": [9.48, 4.25, 5.51], "Nb25": [8.15, 5.89, 2.36], "Nb26": [5.71, 0.15, 0.56], "Nb27": [2.42, 10.56, 6.39], "Nb28": [11.21, 9.23, 5.81], "Nb29": [0.96, 0.78, 9.57], "O30": [3.59, 1.39, 5.61], "O31": [8.13, 5.75, 6.13], "O32": [9.82, 11.8, 10.52], "O33": [11.18, 2.21, 0.68], "O34": [1.4, 8.02, 2.43], "O35": [2.39, 2.18, 9.06], "O36": [2.99, 0.69, 2.69], "O37": [10.12, 4.75, 7.2], "O38": [0.55, 10.19, 6.32], "O39": [8.37, 9.8, 3.23], "O40": [4.38, 6.92, 1.26], "O41": [5.96, 10.76, 4.26], "O42": [0.61, 1.54, 3.81], "O43": [8.98, 5.08, 0.81], "O44": [5.41, 10.92, 1.61], "O45": [3.13, 9.54, 0.25], "O46": [1.53, 0.48, 7.44], "O47": [7.92, 1.45, 7.94], "O48": [4.5, 1.59, 0.55], "O49": [10.93, 4.51, 10.37], "O50": [11.27, 4.06, 4.86], "O51": [7.1, 8.36, 5.47], "O52": [9.52, 9.92, 5.86], "O53": [7.16, 11.25, 6.5], "O54": [5.01, 0.95, 8.31], "O55": [6.58, 4.9, 1.52], "O56": [6.75, 6.25, 3.79], "O57": [10.7, 7.01, 9.0], "O58": [3.63, 3.28, 7.21], "O59": [3.09, 8.11, 9.21], "O60": [2.89, 8.8, 6.75], "O61": [5.62, 6.55, 10.44], "O62": [-0.64, 1.27, 9.3], "O63": [8.01, 10.63, 0.9], "O64": [1.81, 2.95, 2.11], "O65": [8.24, 7.96, 7.9], "O66": [11.47, 8.71, 4.04], "O67": [10.56, 7.38, 6.26], "O68": [1.22, 10.91, 1.94], "O69": [9.6, 7.29, 2.31], "O70": [5.97, 2.27, 5.8], "O71": [6.38, 1.14, 10.79], "O72": [8.73, 2.6, 5.62], "O73": [1.8, 1.0, 0.18], "O74": [5.57, 8.88, 8.31], "O75": [5.22, 10.97, 10.11], "O76": [4.25, 11.04, 7.22], "O77": [11.06, 4.28, 2.01], "O78": [1.36, 7.1, 11.11], "O79": [8.55, 2.7, 10.36], "O80": [10.53, 9.32, 1.21], "O81": [6.77, 1.03, 2.1], "O82": [4.68, 2.9, 3.36], "O83": [1.67, 10.66, 9.24], "O84": [4.66, 7.4, 5.75], "O85": [0.39, 8.4, 8.26], "O86": [2.94, 10.87, 4.67], "O87": [5.23, 4.76, 5.5], "O88": [3.89, 9.15, 2.89], "O89": [11.77, 6.78, 0.6], "O90": [7.25, 7.58, 1.66], "O91": [7.82, 8.21, 10.68], "O92": [10.33, 11.96, 1.94], "O93": [0.59, 5.56, 3.88], "O94": [3.26, 5.87, 7.88], "O95": [4.34, 4.32, 10.01], "O96": [5.9, 6.48, 7.7], "O97": [8.22, 5.74, 9.12], "O98": [8.58, 12.06, 4.48], "O99": [3.9, 4.32, 1.0], "O100": [2.45, 3.8, 4.68], "O101": [8.96, 4.92, 3.73], "O102": [1.45, 4.71, 9.76], "O103": [7.69, 11.03, 9.02], "O104": [-0.15, 9.23, 11.01], "Pb105": [11.64, 7.61, 2.38]}}, "gap_in_hse06_ev": 4.45, "gap_in_r2scan_ev": 3.34, "levels": [{"charges": "0/−1", "above_valence_edge_in_hse06_ev": 1.05, "below_conduction_edge_in_hse06_ev": 3.39, "above_valence_edge_in_r2scan_ev": 0.36, "notes_on_hse06": ["Here the spin changes on the atoms beside the Pb, and hardly on the Pb itself."]}, {"charges": "−1/−2", "above_valence_edge_in_hse06_ev": 2.96, "below_conduction_edge_in_hse06_ev": 1.48, "above_valence_edge_in_r2scan_ev": 2.12}, {"charges": "−2/−3", "above_valence_edge_in_hse06_ev": 2.13, "below_conduction_edge_in_hse06_ev": 2.32, "above_valence_edge_in_r2scan_ev": 1.48}, {"charges": "−1/−3", "above_valence_edge_in_hse06_ev": 2.54, "below_conduction_edge_in_hse06_ev": 1.9, "above_valence_edge_in_r2scan_ev": 1.8}], "vertical_levels": [{"from_charge": "0", "to_charge": "−1", "above_valence_edge_in_hse06_ev": 2.77, "below_conduction_edge_in_hse06_ev": 1.68}, {"from_charge": "−1", "to_charge": "−2", "above_valence_edge_in_hse06_ev": 4.26, "below_conduction_edge_in_hse06_ev": 0.19}, {"from_charge": "−2", "to_charge": "−1", "above_valence_edge_in_hse06_ev": 1.6, "below_conduction_edge_in_hse06_ev": 2.85}, {"from_charge": "−2", "to_charge": "−3", "above_valence_edge_in_hse06_ev": 3.33, "below_conduction_edge_in_hse06_ev": 1.12}, {"from_charge": "−3", "to_charge": "−2", "above_valence_edge_in_hse06_ev": 1.15, "below_conduction_edge_in_hse06_ev": 3.3}], "u_by_charge_in_hse06_ev": {"−2": -0.84}, "states_in_hse06": [{"charge": "0", "unpaired_electrons": 1, "carriers": "on or beside the defect", "lowest_of_the_charges_tried_at_fermi_levels": "below 1.05 eV", "formation_energy_in_r2scan_ev": 8.79, "bonds_of_the_added_Pb": "O at 2.03, O at 2.09, O at 2.10, O at 2.12, O at 2.27, O at 2.28 Å", "atoms_with_most_spin": [{"atom": "O89", "spin": 0.85, "from_the_added_atom_angstrom": 2.3, "bonds": "Nb at 2.00, Pb at 2.28 Å"}], "other_minima": [{"uncorrected_energy_over_this_in_hse06_ev": -0.36, "unpaired_electrons": 1, "carriers": "some trapped elsewhere in the film"}, {"uncorrected_energy_over_this_in_hse06_ev": 0.16, "unpaired_electrons": 1}, {"uncorrected_energy_over_this_in_hse06_ev": 0.52, "unpaired_electrons": 1}], "unpaired_electrons_tried_in_either_method": [1], "starts": {"HSE06": 4, "r²SCAN": 15}, "largest_force_ev_per_angstrom": 0.024, "relaxed_positions_of_atoms_that_moved_over_0.15_angstrom": {"Nb1": [0.97, 1.01, 2.29], "Nb4": [0.23, 5.62, 10.6], "Nb11": [0.58, 3.69, 3.98], "Nb21": [3.47, 2.62, 1.6], "Nb22": [4.15, 3.17, 5.06], "Nb23": [3.09, 4.27, 8.67], "Nb28": [11.2, 9.39, 5.89], "Nb29": [1.12, 0.93, 9.75], "O34": [1.31, 8.24, 2.26], "O38": [0.59, 10.32, 6.4], "O40": [4.23, 6.78, 1.26], "O42": [0.48, 1.55, 3.92], "O43": [8.87, 4.92, 0.87], "O48": [4.66, 1.57, 0.54], "O49": [10.86, 4.73, 10.5], "O62": [-0.45, 1.46, 9.46], "O64": [1.77, 3.0, 2.37], "O66": [11.5, 8.89, 4.18], "O67": [10.51, 7.53, 6.3], "O73": [2.04, 1.46, 0.34], "O77": [11.07, 4.45, 2.0], "O82": [4.46, 2.88, 3.21], "O83": [1.7, 10.81, 9.49], "O85": [0.39, 8.55, 8.32], "O89": [12.31, 6.61, 0.61], "O93": [0.75, 5.56, 4.11], "O99": [3.77, 4.22, 0.81], "O100": [2.45, 3.73, 4.83], "O102": [1.39, 4.65, 9.49]}}, {"charge": "−1", "unpaired_electrons": 0, "lowest_of_the_charges_tried_at_fermi_levels": "above 1.05 eV and below 2.54 eV", "formation_energy_in_r2scan_ev": 9.16, "correction_included_in_hse06_ev": -0.01, "bonds_of_the_added_Pb": "O at 2.04, O at 2.13, O at 2.13, O at 2.14, O at 2.15, O at 2.26 Å", "unpaired_electrons_tried_in_either_method": [0], "starts": {"HSE06": 1, "r²SCAN": 10}, "largest_force_ev_per_angstrom": 0.025, "relaxed_positions_of_atoms_that_moved_over_0.15_angstrom": {"Nb1": [0.97, 1.04, 2.26], "Nb11": [0.56, 3.71, 3.96], "Nb21": [3.51, 2.61, 1.67], "Nb29": [1.09, 0.9, 9.77], "O34": [1.24, 8.45, 2.21], "O40": [4.18, 6.8, 1.25], "O42": [0.48, 1.57, 3.9], "O43": [8.86, 4.93, 0.85], "O49": [10.78, 4.63, 10.36], "O59": [3.1, 8.26, 9.12], "O62": [-0.5, 1.38, 9.48], "O64": [1.79, 3.02, 2.35], "O67": [10.54, 7.51, 6.37], "O69": [9.5, 7.21, 2.23], "O73": [2.03, 1.44, 0.35], "O77": [11.07, 4.43, 1.98], "O78": [1.36, 7.23, 10.91], "O82": [4.48, 2.86, 3.26], "O83": [1.71, 10.81, 9.48], "O89": [12.35, 6.6, 0.65], "O92": [10.4, 11.81, 2.04], "O93": [0.75, 5.57, 4.11], "O99": [3.83, 4.2, 0.87], "O100": [2.45, 3.74, 4.83]}}, {"charge": "−2", "unpaired_electrons": 1, "carriers": "on or beside the defect", "formation_energy_in_r2scan_ev": 11.28, "correction_included_in_hse06_ev": 0.08, "bonds_of_the_added_Pb": "O at 2.14, O at 2.21, O at 2.24, O at 2.30, O at 2.46, O at 2.50 Å", "atoms_with_most_spin": [{"atom": "Pb105", "spin": 0.31}, {"atom": "O93", "spin": 0.18, "from_the_added_atom_angstrom": 2.1, "bonds": "Nb at 1.84, Pb at 2.14 Å"}, {"atom": "O69", "spin": 0.11, "from_the_added_atom_angstrom": 2.3, "bonds": "Nb at 1.93, Nb at 2.07, Pb at 2.30 Å"}], "unpaired_electrons_tried_in_either_method": [1], "starts": {"HSE06": 1, "r²SCAN": 16}, "largest_force_ev_per_angstrom": 0.045, "relaxed_positions_of_atoms_that_moved_over_0.15_angstrom": {"Nb1": [0.97, 1.04, 2.35], "Nb3": [9.55, 6.65, 7.65], "Nb4": [0.35, 5.62, 10.8], "Nb9": [1.48, 9.08, 9.7], "Nb10": [4.16, 7.73, 7.57], "Nb11": [0.61, 3.75, 4.02], "Nb12": [4.3, 10.67, 3.15], "Nb15": [2.68, 8.05, 1.29], "Nb17": [8.39, 8.71, 1.15], "Nb19": [11.49, 10.67, 0.48], "Nb21": [3.47, 2.6, 1.63], "Nb22": [4.19, 3.17, 5.08], "Nb23": [3.12, 4.3, 8.7], "Nb25": [7.99, 5.85, 2.4], "Nb28": [11.16, 9.41, 5.85], "Nb29": [1.08, 1.04, 9.78], "O33": [11.18, 2.38, 0.78], "O34": [1.09, 8.6, 2.18], "O36": [2.89, 0.58, 2.64], "O38": [0.56, 10.36, 6.32], "O40": [4.17, 6.8, 1.21], "O41": [5.81, 10.52, 4.2], "O42": [0.47, 1.56, 3.98], "O43": [8.83, 4.85, 0.95], "O49": [10.85, 4.82, 10.61], "O55": [6.4, 4.92, 1.57], "O59": [3.13, 8.49, 9.04], "O60": [2.89, 8.87, 6.59], "O62": [-0.48, 1.59, 9.45], "O64": [1.79, 3.02, 2.43], "O66": [11.52, 8.82, 4.22], "O67": [10.54, 7.56, 6.43], "O68": [1.14, 11.11, 1.85], "O69": [9.34, 7.22, 2.23], "O73": [1.99, 1.56, 0.36], "O77": [11.13, 4.61, 2.03], "O78": [1.43, 7.27, 10.64], "O80": [10.32, 9.28, 1.06], "O82": [4.48, 2.84, 3.23], "O83": [1.66, 10.96, 9.55], "O85": [0.42, 8.66, 8.26], "O88": [3.72, 9.0, 2.75], "O89": [13.14, 6.8, 0.63], "O90": [7.06, 7.53, 1.62], "O91": [7.65, 8.17, 10.67], "O93": [0.94, 5.54, 4.25], "O94": [3.26, 6.01, 7.94], "O99": [3.81, 4.19, 0.83], "O100": [2.49, 3.67, 4.89], "O101": [8.81, 4.88, 3.78]}}, {"charge": "−3", "unpaired_electrons": 0, "carriers": "on or beside the defect", "lowest_of_the_charges_tried_at_fermi_levels": "above 2.54 eV", "formation_energy_in_r2scan_ev": 12.77, "correction_included_in_hse06_ev": 0.2, "bonds_of_the_added_Pb": "O at 2.30, O at 2.34, O at 2.41, O at 2.41 Å", "other_minima": [{"uncorrected_energy_over_this_in_hse06_ev": 0.19, "unpaired_electrons": 0}], "unpaired_electrons_tried_in_either_method": [0, 2], "starts": {"HSE06": 2, "r²SCAN": 19}, "largest_force_ev_per_angstrom": 0.037, "relaxed_positions_of_atoms_that_moved_over_0.15_angstrom": {"Nb1": [0.95, 1.05, 2.42], "Nb3": [9.6, 6.66, 7.68], "Nb4": [0.43, 5.62, 10.81], "Nb9": [1.45, 9.13, 9.69], "Nb10": [4.16, 7.76, 7.6], "Nb11": [0.65, 3.78, 4.1], "Nb12": [4.3, 10.69, 3.15], "Nb13": [10.34, 4.0, 0.3], "Nb14": [8.02, 1.05, 9.88], "Nb15": [2.71, 8.08, 1.26], "Nb17": [8.3, 8.71, 1.16], "Nb19": [11.49, 10.64, 0.48], "Nb21": [3.46, 2.62, 1.64], "Nb22": [4.26, 3.13, 5.08], "Nb23": [3.17, 4.28, 8.68], "Nb25": [7.94, 5.89, 2.44], "Nb28": [11.18, 9.39, 5.82], "Nb29": [1.1, 1.07, 9.79], "O30": [3.77, 1.32, 5.64], "O33": [11.17, 2.44, 0.85], "O34": [1.08, 8.63, 1.99], "O38": [0.56, 10.38, 6.32], "O40": [4.22, 6.82, 1.12], "O41": [5.79, 10.53, 4.22], "O42": [0.48, 1.53, 4.06], "O43": [8.87, 4.94, 0.97], "O47": [8.05, 1.32, 7.95], "O49": [10.88, 4.87, 10.64], "O50": [11.13, 4.16, 4.87], "O55": [6.42, 4.9, 1.58], "O56": [6.69, 6.4, 3.84], "O57": [10.75, 7.01, 9.14], "O58": [3.84, 3.27, 7.22], "O59": [3.13, 8.46, 9.05], "O60": [2.9, 8.88, 6.61], "O62": [-0.47, 1.62, 9.44], "O64": [1.81, 3.02, 2.47], "O66": [11.59, 8.84, 4.22], "O67": [10.56, 7.56, 6.42], "O68": [1.09, 11.15, 1.89], "O69": [9.18, 7.3, 2.32], "O73": [1.99, 1.6, 0.35], "O77": [11.18, 4.71, 2.07], "O78": [1.38, 7.33, 10.62], "O80": [10.25, 9.32, 0.98], "O82": [4.52, 2.83, 3.22], "O83": [1.71, 11.0, 9.5], "O85": [0.46, 8.67, 8.22], "O88": [3.7, 9.0, 2.74], "O89": [13.34, 6.74, 0.59], "O90": [6.94, 7.54, 1.52], "O91": [7.62, 8.18, 10.66], "O92": [10.32, 11.81, 2.0], "O93": [1.02, 5.48, 4.43], "O94": [3.3, 5.99, 7.95], "O99": [3.85, 4.19, 0.85], "O100": [2.54, 3.56, 4.93], "O101": [8.76, 4.86, 3.78], "O104": [-0.21, 9.39, 10.83], "Pb105": [11.58, 7.46, 2.33]}}], "notes_on_the_results": {"warnings": ["A later check found that this learned potential's quench tends to leave Nb₂O₅ too open. We haven't tested how that affects the defects."]}}